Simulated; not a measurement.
{"formula": "NiSbSe", "space_group": "P2_13", "property": "orbital make-up of the electronic states", "method": {"name": "r²SCAN, with Löwdin's projections of the states", "program": "our DFT code", "known_error": "In our tests on 61 crystals, our DFT code and VASP agreed within 0.05 eV on a centre and 1 point on a share nine times in ten, but another choice of orbitals often changes a share by 10 to 60% of itself, and typically moves a centre by 0.1 eV, or by 0.3 for an early metal's d and 0.7 for a metal's p."}, "notes": ["Our DFT code projects the states on free atoms' orbitals, made orthogonal by Löwdin's method, and our own script averages over energy, so counts and shares are approximate.", "A shell's centre is the mean energy of the middle 80% of its filled states, over all its element's atoms, and its marks are the means around their 10% and 90% points. Its count includes its share of the bonds, so a formally empty shell has one too.", "Energies are from the Fermi level, and states are counted down to −12 eV, or −17 for Sb 5s, Sb 5p and Se 4p. A shell may have gaps between its marks, so its centre is a mean and needn't be a level. Weight in a distant band can pull a mark far out, and the centre too.", "Densities of states are of both spins, and are converged to about 5%, except beside narrow peaks and in dips. Those at the Fermi level are averaged over about 0.1 eV, so beside a steep edge they take in its tail.", "The rest of the states lies in shells that aren't named, such as most elements' outer s, or in no orbital, as between the atoms. Most metals' empty p shells aren't projected on, so their neighbours' counts and shares take in part of that weight.", "These states are calculated without spin–orbit coupling, which would split Sb 5p and Se 4p."], "structure": {"cell": {"a": 6.101}, "sites": [["Ni", "4a", 0.2578, 0.2578, 0.2578], ["Sb", "4a", 0.6209, 0.6209, 0.6209], ["Se", "4a", 0.8737, 0.8737, 0.8737]], "relaxed_in": "r²SCAN", "starting_structure": "a measured one from the Crystallography Open Database"}, "values": {"filled_shells": {"Ni 3d": {"electrons_per_atom": 8.8, "centre_eV": -2.29, "lower_mark_eV": -3.8, "upper_mark_eV": -1.2}, "Sb 5s": {"electrons_per_atom": 1.8, "centre_eV": -9.49, "lower_mark_eV": -11.5, "upper_mark_eV": -3.9}, "Sb 5p": {"electrons_per_atom": 3.1, "centre_eV": -3.81, "lower_mark_eV": -8.2, "upper_mark_eV": -1.4}, "Se 4p": {"electrons_per_atom": 4.5, "centre_eV": -4.15, "lower_mark_eV": -7.0, "upper_mark_eV": -1.5}}, "states_at_the_fermi_level_per_eV_per_atom": 0.46, "mean_states_per_eV_per_atom_in_ranges_from_the_fermi_level": {"−1.5 to 0 eV": 0.39, "−0.3 to 0 eV": 0.62, "0 to 0.3 eV": 0.33, "0 to 1.5 eV": 0.45}, "shares_at_the_fermi_level_percent": {"Ni 3d": 50, "Se 4p": 23, "Sb 5p": 15, "Sb 5s": 6, "the rest": 5}, "states_at_the_fermi_level_per_eV_per_atom_of_its_element": {"Ni 3d": 0.69, "Sb 5s": 0.087, "Sb 5p": 0.21, "Se 4p": 0.32}}, "ground_state": {"method": "r²SCAN", "program": "our DFT code", "energy_above_hull_meV_per_atom": 0, "magnetic_order": "none"}, "notes_on_the_results": {"notes": ["Within 1.5 eV of the Fermi level the density of states, per eV and atom and averaged over about 0.1 eV, is highest (1.21) at the lower end of that range. Unaveraged, it is under 0.002, as in a gap or a very light band, from about −1.01 to −0.76 eV."]}, "run_times": {"this_property": ["Our DFT code, r²SCAN single point with density of states (12 atoms, 6×6×6 k-mesh, 11×11×11 k-mesh for the density of states): 28 s on 16 vCPUs (AMD EPYC)."]}}